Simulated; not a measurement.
{"formula": "YSiO2N", "space_group": "Cmcm", "property": "elastic stiffness", "method": {"name": "r²SCAN, from the stresses under strains of about 1% with the atoms relaxed, at 0 K", "program": "dft", "known_error": "In our tests of r²SCAN on semiconductors and insulators without moments, the bulk modulus was typically 6% from the measured one (167 crystals), and the shear modulus 4%, mostly too high (57)."}, "notes": ["The constants are the independent ones, in Voigt's notation, with x along a and y in the plane of a and b.", "The first three moduli are a polycrystal's, as Hill's means of Reuss's and Voigt's bounds, and they give the sound speeds and the Debye temperature. The hydrostatic bulk modulus is a single crystal's, in the limit of zero pressure. The minimum conductivity is Cahill's estimate of what vibrations alone would carry in the same solid fully disordered, at high temperature, and isn't the crystal's.", "An elastically stable crystal can still have unstable vibrations.", "The remaining notes are on the crystal's structure and ground state.", "The gap in r²SCAN is typically 20 to 30% too narrow, by our tests."], "structure": {"cell": {"a": 12.176, "b": 6.983, "c": 9.139}, "sites": [["Y", "4a", 0, 0, 0], ["Y", "8e", 0.3253, 0, 0], ["Si", "4c", 0, 0.4146, 0.25], ["Si", "8g", 0.1228, 0.7866, 0.25], ["O", "8f", 0, 0.3027, 0.0913], ["O", "16h", 0.1801, 0.155, 0.5945], ["N", "4c", 0, 0.9009, 0.25], ["N", "8g", 0.1186, 0.5437, 0.25]], "relaxed_in": "r²SCAN", "starting_structure": "a calculated one from the Open Quantum Materials Database"}, "values": {"bulk_modulus_GPa": 137, "shear_modulus_GPa": 74.3, "young_modulus_GPa": 189, "poisson_ratio": 0.27, "elastically_stable": true, "elastic_constants_GPa": {"C11": 192, "C12": 61.5, "C13": 122, "C22": 210, "C23": 120, "C33": 289, "C44": 115, "C55": 95.8, "C66": 52.3}, "density_g_per_cm3": 4.18, "hydrostatic_bulk_modulus_GPa": 130, "bulk_modulus_bounds_GPa": [130, 144], "shear_modulus_bounds_GPa": [70.1, 78.5], "universal_anisotropy_index": 0.7, "bulk_over_shear_modulus": 1.85, "young_moduli_along_x_y_z_GPa": [140, 159, 176], "linear_compressibilities_along_x_y_z_per_TPa": [3.85, 3.39, 0.42], "longitudinal_sound_speed_km_per_s": 7.52, "transverse_sound_speed_km_per_s": 4.22, "mean_sound_speed_km_per_s": 4.69, "debye_temperature_K": 595, "minimum_lattice_thermal_conductivity_W_per_m_K": 1.6}, "ground_state": {"method": "r²SCAN", "program": "dft", "energy_above_hull_meV_per_atom": 3, "magnetic_order": "none"}, "run_times": {"this_property": ["r²SCAN relaxation in a fixed cell for the elastic constants, 7 runs (30 atoms, 72 k-points): from 12 s (5 steps) to 53 s (6 steps) on 16 vCPUs, summing to 3.3 min."]}}